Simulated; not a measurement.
{"formula": "C6H4CuN6O2", "space_group": "P2_1/m", "property": "lattice thermal conductivity", "of": {"temperature_K": 300}, "method": {"name": "the phonons' Boltzmann equation with three-phonon, four-phonon and isotope scattering but none by spins, and wave-like tunnelling between branches, on forces from r²SCAN+rVV10", "program": "The DFT code, phono3py 4.13 and FourPhonon 1.3, with our own scripts for the force constants", "known_error": "In our tests near 300 K, some in PBEsol, crystals that were too anharmonic for this method or had imaginary modes came out at 0.3 to 4 times the measured value."}, "notes": ["Those differ slightly, which adds to the error of any difference between the runs, and can by itself fail a check.", "An element's sites are numbered in the order in which the structure lists them.", "Wavevectors q are in the reciprocal axes of the conventional cell.", "The remaining notes are on the crystal's structure and ground state.", "Without a U, the gap in r²SCAN+rVV10 of a compound with moments on an open d shell can be several times too narrow.", "r²SCAN+rVV10 can choose the wrong magnetic order, or give one to a crystal that really has none."], "caution": "Some of these results are doubtful; see the notes after them.", "structure": {"cell": {"a": 5.594, "b": 6.753, "c": 11.638, "beta": 97.75}, "sites": [["Cu", "2e", 0.1129, 0.25, 0.2595], ["C", "2e", 0.5936, 0.25, 0.2067], ["C", "2e", 0.6599, 0.25, 0.3345], ["C", "4f", 0.0477, 0.6475, 0.166], ["C", "4f", 0.1791, 0.6474, 0.3618], ["O", "2e", 0.4934, 0.25, 0.3952], ["O", "2e", 0.8848, 0.25, 0.3736], ["N", "2e", 0.365, 0.25, 0.1567], ["N", "2e", 0.3704, 0.25, 0.0427], ["N", "2e", 0.5969, 0.25, 0.0244], ["N", "2e", 0.7415, 0.25, 0.1263], ["N", "4f", 0.1132, 0.547, 0.2635], ["H", "4f", -0.0079, 0.5647, 0.0876], ["H", "4f", 0.2329, 0.5641, 0.4403]], "relaxed_in": "r²SCAN+rVV10", "starting_structure": "a measured one from the Crystallography Open Database"}, "values": {"conductivity_W_per_m_K": null}, "ground_state": {"method": "r²SCAN+rVV10", "program": "dft", "energy_above_hull_meV_per_atom": 302, "magnetic_order": "antiferromagnetic"}, "notes_on_the_results": {"notes": ["The conductivity isn't settled, since the calculation gives its phonons a mean width of 20.1% of their frequencies, counting none as over 100%, which is too wide for the method, whose limit is 8%. That width may be the method's error, since the crystal has stiff bonds, with phonons up to 3242 cm⁻¹, and where such bonds swing, as in a molecular ion, this method can overstate four-phonon scattering. Without four-phonon scattering, whose calculated rates are unsure once they are so high, the mean width would be 2.9%. The fitted force constants give no imaginary phonon.", "Much of the heat would pass by tunnelling between modes, which this method overestimates in a crystal of weakly bound layers, chains or molecules. The solution itself came to 1.27 W/(m K), as a mean over directions. That and the figures below may be far off, and count as no values. In our tests, crystals that were too anharmonic mostly came out at 0.4 to 0.9 times their measured conductivities, but CuI at 4 times. The force constants were fitted to the forces in 36 randomly displaced supercells, with Born charges found by perturbation theory with PBEsol+U, on the crystal as relaxed in that, with a U of 7 eV on Cu.", "By direction, the solution came to 0.82 W/(m K) along a, 1.53 along b and 1.38 along c, and its principal values are 0.77, 1.50 and 1.53. The lowest lies 16° from a. The lowest isn't settled, since much of it is tunnelling between modes, which this method overestimates across weakly bound layers or chains.", "The forces are those of the antiferromagnetic state that was calculated, at 0 K. Its spins then have less symmetry than the crystal, so the fit averages the force constants over their domains, and misses the harmonic forces by 0.5%. Heat that the spins carry is left out, and so is their scattering of phonons. That scattering would lower the lattice's part, above all where the spins are disordered. In our test at 300 K, MnF₂, MnO and MnTe, and NiO and Fe₂O₃ with a U, came out at 0.7 to 1.4 times their measured conductivities, but Cr₂O₃ at 3.4 times.", "The heat capacity is 1.58 MJ/(m³ K). In displacements as large as classical thermal motion's, the cubic forces are 11% of the harmonic ones. The strongest bonds set that figure, which says little of a loosely held atom. Over all the modes, most of which carry little heat, the phonons' widths are on average 20.1% of their frequencies, and would be 2.9% without four-phonon scattering. Four-phonon collisions make 43% of the scattering of those that carry the heat.", "Half of the heat is carried by phonons below 126 cm⁻¹, and nine tenths below 287, in a spectrum that reaches 3242 and whose widest gap runs from 1639 to 3223. Half is carried by free paths of over 1.5 nm, in modes that hold 4.0% of the heat capacity. Half is carried by phonons that are faster than 1.9 km/s, and half by those that live longer than 0.72 ps. These medians follow whichever modes still carry the heat, so more scattering can raise them.", "By frequency, in steps of 50 cm⁻¹ from zero, the shares of the heat are 23, 15, 19, 18, 6, 14 and 5%, with 2% above 350. By branch, counted from the lowest at each wavevector, the first 6 carry 13, 5, 3, 4, 6 and 1%, and the other 108 together 68%.", "These are the 8 modes with the largest shares of the heat on this mesh of 147 wavevectors, each with its number of equivalent wavevectors, its frequency, speed and lifetime, and their joint share: branch 1 at q = (1/7, 1/7, 0), ×4, 21 cm⁻¹, 3.0 km/s, 3.1 ps, 3.2%; branch 5 at q = (1/7, 0, −1/3), ×2, 52 cm⁻¹, 4.8 km/s, 1.7 ps, 2.8%; branch 4 at q = (1/7, 0, 0), ×2, 46 cm⁻¹, 4.5 km/s, 1.5 ps, 2.2%; branch 1 at q = (1/7, 0, 0), ×2, 12 cm⁻¹, 1.5 km/s, 13 ps, 2.2%; branch 1 at q = (0, 1/7, 0), ×2, 9 cm⁻¹, 1.4 km/s, 19 ps, 2.0%; branch 2 at q = (0, 1/7, 0), ×2, 12 cm⁻¹, 1.8 km/s, 11 ps, 1.9%; branch 12 at q = (3/7, 2/7, −1/3), ×4, 115 cm⁻¹, 4.9 km/s, 0.74 ps, 1.5%; branch 5 at q = (0, 0, 1/3), ×2, 41 cm⁻¹, 3.1 km/s, 1.6 ps, 1.3%. The modes nearest Γ also stand for the longer waves that the mesh misses, so their shares, and those of the lowest frequencies, depend on the mesh. The four-phonon rates are sampled at random, so the lifetime and share of a mode that is scattered mostly that way can be far off.", "It would be 72% higher without four-phonon scattering, the same with one isotope of each element, and 1% lower by relaxation times, which treat every collision as resisting the flow. Tunnelling between modes gives 72% of it, or 0.91 W/(m K), which is left out of the shares of the heat above. Our own correction for the longest sound waves, which phono3py's mesh samples poorly, gives 2% of the conductivity. In grains of 100 nm, whose walls scatter every phonon, it is 1.26 W/(m K), or 99% as much. That includes 0.91 W/(m K) of tunnelling, which was calculated again with the walls' scattering added to the modes' widths. Of the heat in those grains, tunnelling aside, half is carried below 138 cm⁻¹ and nine tenths below 287, and the lowest three branches carry 19%. Tunnelling isn't calculated again for the mean values without four-phonon scattering and with one isotope of each element, but is held at 0.91 W/(m K).", "By the fitted force constants, the lowest optical mode at Γ is 32 cm⁻¹, moving the atoms mostly along b, with 32% of its kinetic energy on C (11% on C3), 28% on Cu, 23% on N (12% on N5) and 16% on O; and the lowest mode of the waves that double the cell, at q = (0, 0, 1/2), is 15 cm⁻¹, moving the atoms mostly along a, with 33% of its kinetic energy on N (10% on N5), 28% on C (13% on C3), 25% on Cu and 12% on O. Under 40 cm⁻¹ the fit can be off by tens of cm⁻¹, and can hide a weak instability. A mode can be low because its atoms are heavy, so these shares needn't show which atom is held most loosely.", "At 300 K its phonons are strongly damped. Heat then also shifts their frequencies, which is left out, and can change the value by a third or more. The widths and the four-phonon share may be too high, and the conductivity too low, since the crystal has stiff bonds, with phonons up to 3242 cm⁻¹, and where such bonds swing, as in a molecular ion, this method can overstate four-phonon scattering. Hydrogen's zero-point motion is large, and its effect on the force constants is left out. In our test, r²SCAN gave LiH 1.5 times its measured conductivity, and NaH 3 times a pressed pellet's.", "In its harmonic spectrum, by frozen waves, a mode at Γ or on the zone's boundary is too soft, beside the calculation's noise, to be sure of its frequency or that it's real."]}, "run_times": {"this_property": ["Drawing of randomly displaced supercells: 8 s on 4 vCPUs (Intel Xeon).", "r²SCAN+rVV10 single point, 31 runs (spin-polarised): from 44 s (380 atoms, 1 k-point) to 8.6 min (380 atoms, 2×2×2 k-mesh) on 16 vCPUs (AMD EPYC), summing to 59 min.", "r²SCAN+rVV10 single point, 8 runs (spin-polarised): from 4 s (304 atoms, 2 k-points) to 6 s (304 atoms, 4 k-points) on one H100 GPU, summing to 40 s.", "r²SCAN+rVV10 single point (380 atoms, 1 k-point, spin-polarised): 16 min on 16 vCPUs (AMD EPYC).", "PBEsol+U single point, 2 runs (76 atoms, 12 k-points, spin-polarised): 36 to 59 s each on 4 vCPUs.", "PBEsol+U search for the lowest filling of the orbitals (76 atoms, 4 k-points, spin-polarised, light settings): 35 s on 4 vCPUs (Intel Xeon 6975P-C).", "PBEsol+U relaxation, 2 runs (76 atoms, spin-polarised): 37 s (48 k-points, 2 steps) and 76 s (12 k-points, 15 steps) on 16 vCPUs (AMD EPYC).", "PBEsol+U single point with band energies, 2 runs (76 atoms, 48 k-points, spin-polarised): 6 s (bands at 42 k-points) and 6 s (bands at 104 k-points) on one H100 GPU.", "PBEsol+U single point with band energies (76 atoms, 48 k-points, bands at 63 k-points, spin-polarised): 93 s on 16 vCPUs (AMD EPYC).", "PBEsol+U DFPT permittivity and Born charges with their ground state (76 atoms, 20 k-points, 24-point k-mesh for the field's response in a reduced basis, spin-polarised): 12 min on 32 vCPUs (AMD EPYC).", "phono3py and FourPhonon, phonon Boltzmann transport with three-phonon scattering and randomly sampled four-phonon processes, after a fit of force constants to given forces (38 atoms, 147 three-phonon q-points): 14 min on 16 vCPUs (AMD EPYC).", "Together these used 31 vCPU-hours and 52 s of an H100."]}}